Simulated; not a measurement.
{"formula": "La5Ni", "space_group": "Cm", "property": "plasma frequency and Fermi velocity", "method": {"name": "r²SCAN", "program": "The DFT code and BoltzTraP2 26.3.1", "known_error": "In our tests on 28 metals, its plasma frequencies missed the measured ones by 13% in the median and were mostly too high, most of all in the magnets Fe and FeSn, at 1.7 and 2.6 times the measured."}, "notes": ["BoltzTraP2 interpolated the bands from 845 irreducible k-points. The sums over the Fermi surface are at 300 K, without spin–orbit coupling. The plasma frequency is Drude's, unscreened. All electrons are taken to have one mean free path λ, which isn't calculated. Correlations that make electrons heavier are left out.", "These are the figures of the magnetic order that is given, and can change much with that order.", "The remaining notes are on the crystal's structure and ground state.", "r²SCAN can give a metal moments that are too large, or that the real one lacks, and can choose the wrong order."], "structure": {"cell": {"a": 12.6, "b": 3.727, "c": 8.961, "beta": 107.02}, "sites": [["La", "2a", 0, 0, 0], ["La", "2a", 0.0638, 0, 0.4239], ["La", "2a", 0.2952, 0, 0.1881], ["La", "2a", 0.3642, 0, 0.619], ["La", "2a", 0.6802, 0, 0.7975], ["Ni", "2a", 0.7329, 0, 0.3947]], "relaxed_in": "r²SCAN", "starting_structure": "a calculated one from the Alexandria database"}, "values": {"plasma_frequency_eV": 2.24, "rms_fermi_velocity_1e5_m_per_s": 2.54, "resistivity_times_mean_free_path_1e-16_ohm_m2": 27.2, "lowest_plasma_frequency_eV": 1.7, "highest_plasma_frequency_eV": 2.61, "resistivity_times_mean_free_path_along_best_axis_1e-16_ohm_m2": 20.6, "resistivity_times_mean_free_path_along_worst_axis_1e-16_ohm_m2": 43.2, "spin_polarisation_of_current_percent": 5}, "ground_state": {"method": "r²SCAN", "program": "dft", "energy_above_hull_meV_per_atom": 59, "magnetic_order": "ferrimagnetic"}, "notes_on_the_results": {"notes": ["The plasma frequency is 2.61 eV along b, 2.30 along [10−1] and 1.70 at 20° from [101], with a root mean square of 2.24.", "The resistivity times λ is 20.6 × 10⁻¹⁶ Ω m² along b, 26.0 at 4° from [10−1] and 43.2 at 16° from [101], with a harmonic mean of 27.2.", "The mean plasma frequency is 1.62 eV for the majority spin and 1.54 eV for the minority spin, which add in squares. In these sums the two spins have 0.52 and 0.48 states per eV and atom, with root-mean-square velocities of 2.54 and 2.53 × 10⁵ m/s. With one relaxation time, the current's spin polarisation is 5%, in favour of the majority spin."]}, "run_times": {"this_property": ["r²SCAN single point with band energies, 5 runs (6 atoms, 480 k-points, spin-polarised): from 60 s (bands at 320 k-points) to 3.1 min (bands at 845 k-points) on 16 vCPUs, summing to 8.4 min.", "BoltzTraP2, band interpolation and Boltzmann transport, 3 runs (6 atoms, 13 bands): from 4 s (132 irreducible k-points) to 6 s (845 irreducible k-points) on 4 vCPUs (AMD EPYC), summing to 14 s.", "Together these used 2.2 vCPU-hours."]}}